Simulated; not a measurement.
{"formula": "Pd2Te3", "space_group": "R-3m", "property": "Bader charges", "method": {"name": "r²SCAN+rVV10, with Bader's analysis of the density", "program": "our DFT code", "known_error": "In our tests on over 100 crystals, our DFT code's and VASP's mean charges of an element differed by 0.01 e in the median, and by about 0.3 e at most, in perchlorates, where our DFT code's match a calculation with all the electrons."}, "notes": ["Sites are numbered by element in the order of the structure's list, and are given only where an element's atoms differ by 0.05 e or more.", "A Bader charge is not an oxidation state: in a salt it's usually smaller, and in an alloy it also counts how the atoms share the space.", "Our own script averages the atoms' charges, and gives any maximum of the density on a bond between two like atoms of a non-metal or metalloid to those atoms.", "Electrons between the atoms, as in an electride, count as an atom's unless the density has a maximum there.", "The values leave out spin–orbit coupling."], "caution": "The crystal's structure or ground state is in some doubt; see the notes after the results.", "structure": {"cell": {"a": 3.995, "c": 25.081}, "sites": [["Pd", "6c", 0, 0, 0.3991], ["Te", "3a", 0, 0, 0], ["Te", "6c", 0, 0, 0.2138]], "relaxed_in": "r²SCAN+rVV10", "starting_structure": "a calculated one from the Alexandria database"}, "values": {"mean_charges_e": {"Pd": -0.14, "Te": 0.1}, "charges_of_unlike_sites_e": {"Te1": 0.02, "Te2": 0.14}, "mean_basin_volumes_Å3": {"Pd": 18.4, "Te": 26.2}}, "ground_state": {"method": "r²SCAN+rVV10", "program": "our DFT code", "energy_above_hull_meV_per_atom": 48, "magnetic_order": "none"}, "notes_on_the_results": {"notes": ["The remaining notes are on the crystal's structure and ground state.", "Another structure of this formula, one from OQMD in space group P-3m1, lies 36 meV per atom below the crystal."]}, "run_times": {"this_property": ["Our DFT code, r²SCAN+rVV10 single point with Bader charges (5 atoms, 800 k-points): 27 s on 4 vCPUs (Intel Xeon)."]}}